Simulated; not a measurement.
{"formula": "Co", "space_group": "Fm-3m", "property": "magnetic moments under pressure", "method": {"name": "r²SCAN, from cells of slightly less and more volume with the shape and atoms relaxed, at 0 K", "program": "dft", "known_error": "In our tests of r²SCAN on three strongly magnetic metals, the net moment's fall with pressure was within 12% of the measured one in two of them, but three times too small in YFe₂, and in 29 crystals whose d ln m/d ln V was 1 or more, another meta-GGA found no magnetic order in half, and typically differed by a factor of two in the rest."}, "notes": ["The remaining notes are on the crystal's structure and ground state.", "A real form can lie above another if it is made at high pressure or temperature. DFT can also misrank two forms, as r²SCAN puts rutile above anatase, and hcp Co above bcc.", "r²SCAN can give a metal moments that are too large, or that the real one lacks, and can choose the wrong order."], "structure": {"cell": {"a": 3.513}, "sites": [["Co", "4a", 0, 0, 0]], "relaxed_in": "r²SCAN", "starting_structure": "a measured one from the Crystallography Open Database"}, "values": {"log_moment_slope_with_log_volume": 0.45, "hydrostatic_bulk_modulus_GPa": 209}, "measured": ["Measured: bulk modulus 187 GPa (fcc).", "Measured: bulk modulus 182 GPa (300 K)."], "ground_state": {"method": "r²SCAN", "program": "dft", "energy_above_hull_meV_per_atom": 6, "magnetic_order": "ferromagnetic"}, "notes_on_the_results": {"notes": ["With 2% less and more volume (steps of 0.02 in ln V), and the shape and atoms relaxed, in the same magnetic order, the pressure changes by +4.35 and −4.00 GPa, which is a bulk modulus of 209 GPa.", "The integral of the spin density's size, which is 2.09 μB per atom, changes by −0.95% when squeezed and by +0.87% when stretched, so d ln m/d ln V is 0.45. The net moment changes by −0.016 and +0.014 μB per formula unit.", "The remaining notes are on the crystal's structure and ground state.", "The crystal lies 6 meV per atom above another structure of this formula, one from the Materials Project in space group Im-3m."]}, "run_times": {"this_property": ["r²SCAN relaxation in a fixed cell, 3 runs (1 atom, 27×27×27 k-mesh, spin-polarised, 1 step): 8 to 10 s each on 4 vCPUs (AMD EPYC), summing to 27 s."]}}